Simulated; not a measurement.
{"formula": "ScHf5Co6", "space_group": "Cmmm", "property": "orbital make-up of the electronic states", "method": {"name": "r²SCAN, with Löwdin's projections of the states", "program": "our DFT code", "known_error": "In our tests on 61 crystals, our DFT code and VASP agreed within 0.05 eV on a centre and 1 point on a share nine times in ten, but another choice of orbitals often changes a share by 10 to 60% of itself, and typically moves a centre by 0.1 eV, or by 0.3 for an early metal's d and 0.7 for a metal's p."}, "notes": ["Our DFT code projects the states on free atoms' orbitals, made orthogonal by Löwdin's method, and our own script averages over energy, so counts and shares are approximate.", "A shell's centre is the mean energy of the middle 80% of its filled states, over all its element's atoms, and its marks are the means around their 10% and 90% points. Its count includes its share of the bonds, so a formally empty shell has one too.", "Energies are from the Fermi level, and states are counted down to −12 eV, or −17 for Sc 3d and Hf 5d. A shell may have gaps between its marks, so its centre is a mean and needn't be a level. Weight in a distant band can pull a mark far out, and the centre too.", "Densities of states are of both spins, and are converged to about 5%, except beside narrow peaks and in dips. Those at the Fermi level are averaged over about 0.1 eV, so beside a steep edge they take in its tail.", "The rest of the states lies in shells that aren't named, such as most elements' outer s, or in no orbital, as between the atoms. Most metals' empty p shells aren't projected on, so their neighbours' counts and shares take in part of that weight.", "The d shell of Sc is wide enough to take in part of the neighbours' states, so its weight in the filled states and at the Fermi level can be too high.", "These states are calculated without spin–orbit coupling, which would split Hf 5d.", "The remaining notes are on the crystal's structure and ground state.", "r²SCAN can give a metal moments that are too large, or that the real one lacks, and can choose the wrong order."], "values": {"filled_shells": {"Sc 3d": {"electrons_per_atom": 1.9, "centre_eV": -2.14, "lower_mark_eV": -4.1, "upper_mark_eV": -0.7}, "Hf 5d": {"electrons_per_atom": 3.2, "centre_eV": -2.56, "lower_mark_eV": -4.4, "upper_mark_eV": -0.8}, "Co 3d": {"electrons_per_atom": 7.8, "centre_eV": -2.37, "lower_mark_eV": -3.7, "upper_mark_eV": -1.3}}, "states_at_the_fermi_level_per_eV_per_atom": 0.36, "mean_states_per_eV_per_atom_in_ranges_from_the_fermi_level": {"−1.5 to 0 eV": 0.84, "−0.3 to 0 eV": 0.39, "0 to 0.3 eV": 0.36, "0 to 1.5 eV": 0.78}, "shares_at_the_fermi_level_percent": {"Hf 5d": 46, "Co 3d": 20, "Sc 3d": 7, "the rest": 26}, "states_at_the_fermi_level_per_eV_per_atom_of_its_element": {"Sc 3d": 0.31, "Hf 5d": 0.4, "Co 3d": 0.14}}, "structure": {"cell": {"a": 4.476, "b": 13.429, "c": 6.326}, "sites": [["Sc", "2a", 0, 0, 0], ["Hf", "2d", 0, 0, 0.5], ["Hf", "4i", 0, 0.3343, 0], ["Hf", "4j", 0, 0.3339, 0.5], ["Co", "4l", 0, 0.5, 0.2549], ["Co", "8n", 0, 0.1687, 0.2515]], "relaxed_in": "r²SCAN", "starting_structure": "a calculated one from the Alexandria database"}, "ground_state": {"method": "r²SCAN", "program": "our DFT code", "energy_above_hull_meV_per_atom": 0, "magnetic_order": "ferromagnetic"}, "notes_on_the_results": {"notes": ["Within 1.5 eV of the Fermi level the density of states, per eV and atom and averaged over about 0.1 eV, is highest (2.07) at −1.40 eV. Within 1.5 eV of the Fermi level it is lowest (0.35) at +0.05 eV."]}, "run_times": {"this_property": ["Our DFT code, r²SCAN single point with density of states (12 atoms, 486 k-points, 2,816-point k-mesh for the density of states, spin-polarised): 4.8 min on 16 vCPUs (Intel Xeon)."]}}